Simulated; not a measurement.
{"formula": "SmScO3", "space_group": "Pnma", "property": "the elastic constants, and the bulk, shear and Young's moduli, in a hybrid", "method": {"name": "small strains in a hybrid, starting from the crystal as relaxed in HSEsol", "program": "dft", "run_in": "HSEsol", "as_run": ["The DFT code strained the relaxed crystal in HSEsol. Its stresses are corrected for a coarse k-mesh by runs of r²SCAN."], "in_general": "The crystal is strained slightly along each independent direction, in the hybrid that relaxed it and its own magnetic order. Each cell's atoms are relaxed on a coarse k-mesh, and r²SCAN's change of stress on a fine one corrects for that, except in a magnetic or correlated insulator, or where a strain nearly closes r²SCAN's gap. The moduli are Hill's means at 0 K. The DFT code relaxes the crystal and each strained cell's atoms, and gives the stresses. Our own scripts combine them and fit the constants.", "caveats": ["Our PAW files hold the 4f electrons of Sm in the core, as those of a trivalent ion, so its 4f moments and levels are left out unless a method treats that shell by name."]}, "notes": ["The DFT code strained the relaxed crystal in HSEsol. Its stresses are corrected for a coarse k-mesh by runs of r²SCAN."], "values": {"bulk_modulus_in_GPa": 188, "shear_modulus_in_GPa": 94, "Young's_modulus_in_GPa": 242}, "structure": {"cell": {"a": 5.721, "b": 7.892, "c": 5.466}, "sites": [["Sm", "4c", 0.0601, 0.25, 0.4818], ["Sc", "4a", 0, 0, 0], ["O", "4c", 0.454, 0.25, 0.6168], ["O", "8d", 0.1984, 0.5616, 0.6964]], "relaxed_in": "HSEsol", "starting_structure": "a measured one from the Crystallography Open Database"}, "notes_on_the_results": {"notes": ["Elastic constants in GPa (atoms relaxed under strains of about 1%, x along a and y in the plane of a and b): C₁₁ = 332, C₁₂ = 129, C₁₃ = 141, C₂₂ = 270, C₂₃ = 122, C₃₃ = 315, C₄₄ = 91.9, C₅₅ = 92.1, C₆₆ = 114.", "A polycrystal, by Hill's mean: bulk modulus 188 GPa, shear modulus 94.1 GPa, Young's modulus 242 GPa, Poisson's ratio 0.29.", "Held at the hybrid's lattice and not its own, and with its atoms relaxed, r²SCAN gives a bulk modulus of 199 GPa and a shear modulus of 94.2 GPa."]}, "run_times": {"this_calculation": ["r²SCAN relaxation in a fixed cell for the elastic constants, 7 runs (20 atoms, 72 k-points, 4 steps): 10 to 55 s each on 16 vCPUs, summing to 2.5 min.", "HSEsol relaxation in a fixed cell for the elastic constants, 6 runs (20 atoms, 18 k-points): from 96 s (4 steps) to 4.7 min (5 steps) on 16 vCPUs, summing to 15 min.", "r²SCAN single point for the elastic constants, 12 runs (20 atoms): from 5 s (18 k-points) to 13 s (72 k-points) on 4 vCPUs (AMD EPYC), summing to 1.9 min.", "Together these used 4.7 vCPU-hours."]}}